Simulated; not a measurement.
{"material": "amorphous Al₅₂Si₄₈ oxide", "family": "amorphous high-κ oxides", "design": {"base": "Al", "second": "Si", "second_percent": 48, "third": null, "third_percent": 0, "fourth": null, "fourth_percent": 0, "nitrogen": 0}, "nominal_atomic_percent": {"Al": 18.98, "O": 63.5, "Si": 17.52}, "method": "One cell of this glass, which learned potentials quenched from the melt and DFT then relaxed. One cell's values scatter about the glass's. Springs kept the hot anions from pairing. So fast a quench leaves more disorder than a real glass has, and the composition may really crystallise or unmix. VASP then calculated the cells in r²SCAN+rVV10 at one k-point, without spin. A cell counts as relaxed if no force is over 0.15 eV/Å. A learned potential proposes how the ions follow a strain or a field, and directions in which it slides are pinned. That can leave one cell's modulus a fifth too high. The moduli are Voigt's averages, an upper bound. Neighbours are counted within 1.32 times the cation's usual distance to its three nearest anions, and their means are over the cations. The mean bond length averages each kind of bond's median. The formation energy is from the elements' crystals and molecules, whose runs had their own cutoff and k-meshes, with no correction. The electrons' responses are plain r²SCAN's. The spectrum is of independent electrons on a finer mesh, with the empty bands raised by HSE06's shift. Tauc's line is fitted where α is 30,000 to 200,000 per cm, and no gap is given where it ends well below the cells' lowest transitions. The index is at 633 nm, from ε∞ in a finite field, with that spectrum's dispersion.", "check_against_measurements": {"summary": "Against measurements on dense films and bulk glasses of oxides and oxynitrides, this method's mean error, and its root-mean-square error in a change, were: density 1% low and 5% (45 cases); Young's modulus 18% low and 21% (29 cases); index 1% high and 3% (34 cases); dielectric constant κ 3% low and 37% (76 cases); Tauc gap 13% low and 23% (31 cases, and 1 with no value). Over amorphous materials of all sorts, they were 1% high and 2% for 50 bond lengths, and 1% high and 13% for 53 coordination numbers. No formation energy or thermal conductivity was compared.", "properties": {"density": {"bar": "met", "least_change_taken_as_resolved": "12%"}, "Young's modulus": {"bar": "missed, with an error in a change of 21% (23% among films), against a bar of 11% and 64% for predicting no change", "least_change_taken_as_resolved": "26%"}, "refractive index": {"bar": "missed, with an error in a change of 4.1% among films, against a bar of 3.5% and 19% for predicting no change", "least_change_taken_as_resolved": "7%"}, "dielectric constant κ": {"bar": "missed, with an error in a change of 37% (45% among films), against a bar of 15% and 90% for predicting no change", "least_change_taken_as_resolved": "57%"}, "Tauc gap": {"bar": "missed, with an error in a change of 23%, against a bar of 9% and 39% for predicting no change", "least_change_taken_as_resolved": "26%"}, "mean bond length": {"bar": "missed, with an error in a change of 2.7% among films, against a bar of 2% and 22% for predicting no change", "least_change_taken_as_resolved": "4%"}, "mean coordination number": {"bar": "missed, with an error in a change of 13% (15% among films), against a bar of 10% and 69% for predicting no change", "least_change_taken_as_resolved": "17%"}}}, "atoms_in_the_cell": {"Al": 20, "O": 66, "Si": 18}, "density_g_per_cm3": 2.445, "youngs_modulus_gpa": 81.244, "mean_coordination": 4.105, "mean_bond_length_angstrom": 1.708, "formation_energy_ev_per_atom": -3.036, "static_dielectric_constant": 5.229, "refractive_index": 1.524, "tauc_gap_ev": 6.09, "bulk_modulus_gpa": 58.938, "shear_modulus_gpa": 31.98, "electronic_dielectric_constant": 2.296, "hse06_gap_between_levels_at_gamma_ev": 5.856, "failures": [], "structure_from_the_learned_potential": {"cubic_cell_side_angstrom": 11.263, "positions_angstrom": {"Al": [[5.478, 3.82, 8.257], [0.312, 3.787, 3.226], [0.684, 3.025, 11.255], [7.073, 5.562, 6.441], [6.6, 11.03, 6.671], [9.081, 6.323, 1.374], [8.806, 7.42, 4.296], [9.876, 3.982, 9.551], [9.304, 4.302, 4.598], [3.467, 7.908, 8.328], [9.21, 3.223, 1.404], [11.162, 6.254, 3.978], [4.778, 10.365, 8.588], [1.771, 10.633, 8.307], [8.091, 11.192, 8.7], [3.175, 1.529, 9.819], [2.278, 2.176, 2.522], [10.924, 9.311, 4.493], [8.503, 10.502, 4.521], [8.08, 2.779, 7.086]], "O": [[8.454, 1.721, 1.294], [0.859, 5.483, 2.66], [5.03, 8.472, 9.077], [1.079, 9.592, 3.588], [9.262, 3.48, 8.048], [6.591, 4.23, 9.495], [8.91, 5.424, 9.956], [2.448, 0.554, 2.971], [2.039, 1.252, 8.355], [0.346, 3.147, 9.244], [2.036, 7.03, 0.921], [4.598, 7.506, 3.231], [8.404, 5.679, 5.29], [7.329, 6.339, 7.942], [2.94, 6.997, 9.7], [6.115, 9.33, 2.042], [10.147, 10.734, 5.376], [6.767, 9.223, 10.874], [10.784, 7.606, 4.984], [7.661, 1.107, 7.365], [5.805, 3.633, 0.895], [3.419, 9.54, 2.244], [9.256, 9.106, 3.762], [10.904, 1.34, 7.255], [7.294, 9.988, 5.575], [9.578, 6.338, 3.107], [3.154, 9.616, 8.093], [8.474, 2.855, 5.299], [6.559, 10.377, 8.334], [4.814, 0.003, 6.761], [0.73, 2.724, 1.824], [11.023, 4.7, 4.795], [1.73, 3.062, 4.054], [4.02, 5.349, 0.306], [6.7, 3.894, 6.867], [8.115, 4.704, 1.442], [10.659, 6.388, 0.673], [0.915, 10.463, 9.789], [4.123, 0.126, 9.799], [0.73, 10.241, 6.988], [1.295, 10.38, 1.095], [1.401, 3.247, 6.763], [6.056, 1.653, 5.334], [10.543, 0.504, 0.229], [6.013, 5.461, 2.882], [8.244, 0.554, 10.248], [5.456, 6.053, 5.457], [3.081, 4.821, 5.46], [3.369, 7.203, 6.747], [9.812, 3.533, 3.032], [8.496, 10.368, 1.214], [1.671, 1.452, 10.983], [9.486, 10.469, 7.973], [8.076, 7.704, 1.288], [3.496, 2.141, 5.531], [10.177, 3.4, 11.224], [7.085, 7.569, 4.157], [3.461, 3.062, 1.676], [4.786, 2.307, 7.797], [4.462, 5.113, 7.735], [4.557, 7.88, 0.431], [1.335, 4.659, 0.105], [6.934, 3.124, 3.246], [8.017, 0.729, 3.813], [3.908, 3.041, 10.296], [6.542, 6.633, 10.398]], "Si": [[4.001, 5.794, 6.385], [10.586, 11.008, 6.962], [0.785, 2.283, 7.918], [7.401, 5.626, 9.404], [3.285, 6.713, 11.214], [0.77, 0.003, 11.141], [4.742, 1.59, 6.37], [4.673, 8.62, 2.053], [7.334, 2.034, 4.358], [0.864, 5.886, 1.016], [2.028, 10.344, 2.533], [6.654, 4.228, 2.092], [5.816, 6.683, 3.91], [2.411, 3.339, 5.514], [7.462, 9.157, 1.099], [8.914, 0.476, 0.417], [5.816, 8.036, 10.403], [4.237, 3.741, 0.454]]}}, "structure_relaxed_by_dft": {"cubic_cell_side_angstrom": 11.258, "positions_angstrom": {"Al": [[5.482, 3.809, 8.252], [0.305, 3.779, 3.227], [0.685, 3.027, 11.25], [7.064, 5.563, 6.441], [6.593, 11.03, 6.651], [9.074, 6.32, 1.384], [8.8, 7.408, 4.302], [9.876, 3.987, 9.549], [9.296, 4.306, 4.594], [3.469, 7.907, 8.321], [9.204, 3.226, 1.4], [11.158, 6.248, 3.98], [4.778, 10.356, 8.581], [1.783, 10.631, 8.299], [8.082, 11.179, 8.685], [3.171, 1.525, 9.829], [2.275, 2.183, 2.52], [10.916, 9.298, 4.495], [8.501, 10.487, 4.512], [8.084, 2.776, 7.079]], "O": [[8.431, 1.732, 1.281], [0.854, 5.476, 2.661], [5.028, 8.465, 9.078], [1.076, 9.587, 3.59], [9.257, 3.477, 8.051], [6.581, 4.22, 9.498], [8.906, 5.423, 9.954], [2.444, 0.561, 2.972], [2.044, 1.252, 8.358], [0.347, 3.144, 9.244], [2.04, 7.03, 0.933], [4.583, 7.496, 3.227], [8.401, 5.678, 5.298], [7.304, 6.336, 7.945], [2.932, 7.009, 9.696], [6.11, 9.328, 2.047], [10.137, 10.721, 5.376], [6.768, 9.214, 10.871], [10.776, 7.597, 4.99], [7.666, 1.103, 7.351], [5.803, 3.625, 0.892], [3.413, 9.54, 2.232], [9.256, 9.092, 3.754], [10.906, 1.342, 7.246], [7.289, 9.975, 5.564], [9.569, 6.319, 3.118], [3.162, 9.613, 8.077], [8.474, 2.857, 5.295], [6.553, 10.371, 8.315], [4.808, 0.002, 6.752], [0.726, 2.726, 1.822], [11.017, 4.692, 4.792], [1.724, 3.06, 4.051], [4.025, 5.353, 0.304], [6.704, 3.891, 6.866], [8.111, 4.708, 1.44], [10.651, 6.39, 0.688], [0.923, 10.469, 9.778], [4.116, 0.12, 9.794], [0.741, 10.24, 6.981], [1.28, 10.383, 1.1], [1.409, 3.251, 6.764], [6.063, 1.639, 5.327], [10.527, 0.517, 0.219], [6.002, 5.451, 2.881], [8.225, 0.547, 10.234], [5.457, 6.039, 5.457], [3.079, 4.826, 5.448], [3.38, 7.206, 6.737], [9.8, 3.531, 3.029], [8.49, 10.368, 1.216], [1.668, 1.455, 10.983], [9.486, 10.464, 7.972], [8.075, 7.702, 1.3], [3.501, 2.151, 5.52], [10.172, 3.404, 11.218], [7.081, 7.558, 4.147], [3.454, 3.079, 1.681], [4.793, 2.299, 7.792], [4.456, 5.096, 7.731], [4.558, 7.879, 0.436], [1.339, 4.66, 0.102], [6.934, 3.122, 3.244], [8.037, 0.726, 3.808], [3.898, 3.039, 10.291], [6.528, 6.618, 10.407]], "Si": [[4.003, 5.789, 6.382], [10.587, 11.001, 6.958], [0.792, 2.284, 7.916], [7.394, 5.618, 9.407], [3.282, 6.715, 11.209], [0.762, 0.011, 11.135], [4.741, 1.589, 6.36], [4.668, 8.618, 2.057], [7.342, 2.029, 4.351], [0.866, 5.885, 1.017], [2.024, 10.342, 2.533], [6.651, 4.224, 2.087], [5.807, 6.675, 3.906], [2.409, 3.345, 5.506], [7.459, 9.153, 1.105], [8.897, 0.481, 0.412], [5.814, 8.027, 10.405], [4.236, 3.744, 0.452]]}}, "run_times": ["melt and quench on the learned potential PET-MAD-S 1.6 (with VASP's single points, to correct its pressure), 6 runs (96 to 104 atoms): 4,679 to 5,391 s each on 4 vCPUs (AMD EPYC).", "r²SCAN+rVV10 relaxation in VASP, 6 runs (96 to 104 atoms): 183 to 563 s each on 16 vCPUs (AMD EPYC).", "r²SCAN response to a field in VASP, 4 runs (96 to 104 atoms): 742 to 1,303 s each on 16 vCPUs (AMD EPYC).", "r²SCAN+rVV10 force constants in VASP, 4 runs (96 to 104 atoms): 412 to 605 s each on 16 vCPUs (AMD EPYC, Intel Xeon).", "r²SCAN+rVV10 elastic constants in VASP, 6 runs (96 to 104 atoms): 475 to 1,056 s each on 16 vCPUs (AMD EPYC, Intel Xeon).", "HSE06 levels in VASP, 4 runs (96 to 104 atoms): 97 to 135 s each on 16 vCPUs (AMD EPYC).", "r²SCAN optical spectrum in VASP, 4 runs (96 to 104 atoms): 302 to 648 s each on 16 vCPUs (AMD EPYC, Intel Xeon).", "r²SCAN response to a field in VASP (again, by damped steps, as the Born charges had missed their sum rule) (104 atoms): 1,266 s on 16 vCPUs (Intel Xeon)."]}